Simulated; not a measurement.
{"formula": "Ag3ScF6", "space_group": "P6_322", "property": "effective masses", "method": {"name": "r²SCAN without spin–orbit coupling or phonons, as the bare bands' conductivity masses, averaged over each edge's carriers at 300 K", "program": "The DFT code and BoltzTraP2 26.3.1", "known_error": "We have no test on bands as narrow as its holes', whose masses depend strongly on the functional, and whose real carriers often hop as small polarons, while in our tests the electrons' masses of 12 semiconductors were 8% off HSE06's."}, "notes": ["A carrier's mass is the harmonic mean over directions.", "The distance to the next band is the least at one k-point, among the states within 0.1 eV of the edge.", "A density-of-states mass gives the effective density of states at 300 K, and can lie under the conductivity mass where a band isn't parabolic.", "Coordinates of k are in the reciprocal axes of the conventional cell.", "The remaining notes are on the crystal's structure and ground state.", "r²SCAN puts Cu's and Ag's filled d levels too high, so such a compound's gap is typically 1 to 2 eV too narrow, and can close."], "caution": "Some of these results are doubtful; see the notes after them.", "structure": {"cell": {"a": 5.696, "c": 10.866}, "sites": [["Ag", "2a", 0, 0, 0], ["Ag", "4f", "1/3", "2/3", 0.5541], ["Sc", "2c", "1/3", "2/3", 0.25], ["F", "12i", 0.0649, 0.3748, 0.1363]], "relaxed_in": "r²SCAN", "starting_structure": "a calculated one from the Alexandria database"}, "values": {"electron_mass_mₑ": 0.61, "electron_masses_by_direction_mₑ": {"in the ab plane": 0.59, "along c": 0.63}, "electron_density_of_states_mass_mₑ": 0.6, "effective_density_of_conduction_states_at_300_K_per_cm3": 1.2e+19, "conduction_bottom_at": "Γ", "distance_to_the_next_conduction_band_eV": 0.81, "hole_mass_mₑ": 35, "hole_masses_by_direction_mₑ": {"in the ab plane": 44, "along c": 25}, "hole_density_of_states_mass_mₑ": 31, "effective_density_of_valence_states_at_300_K_per_cm3": 4.3e+21, "valence_top_at": "M", "distance_to_the_next_valence_band_eV": 0.0}, "ground_state": {"method": "r²SCAN", "program": "dft", "energy_above_hull_meV_per_atom": 45, "magnetic_order": "none"}, "notes_on_the_results": {"notes": ["HSE06 puts the valence top near k = (0, 0, 0.36), so the holes' masses may differ from these.", "A check of the slopes at some points suggests that the interpolation makes the holes about 9% too heavy."]}, "run_times": {"this_property": ["r²SCAN single point with band energies, 2 runs (20 atoms, 48 k-points): 13 s (bands at 1 k-point) and 22 s (bands at 30 k-points) on 4 vCPUs (AMD EPYC).", "r²SCAN single point with band energies, 4 runs (20 atoms, 48 k-points): from 14 s (bands at 43 k-points) to 59 s (bands at 320 k-points) on 16 vCPUs (AMD EPYC), summing to 2.2 min.", "BoltzTraP2, band interpolation and Boltzmann transport (20 atoms, 15 bands, 131 irreducible k-points): 7 s on 4 vCPUs (Intel Xeon).", "Together these used 38 vCPU-minutes."]}}